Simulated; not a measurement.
{"formula": "ZrAgZnIn", "space_group": "Pmmm", "property": "plasma frequency and Fermi velocity", "method": {"name": "r²SCAN", "program": "The DFT code and BoltzTraP2 26.3.1", "known_error": "In our tests on 28 metals, its plasma frequencies missed the measured ones by 13% in the median and were mostly too high, most of all in the magnets Fe and FeSn, at 1.7 and 2.6 times the measured."}, "notes": ["BoltzTraP2 interpolated the bands from 432 irreducible k-points. The sums over the Fermi surface are at 300 K, without spin–orbit coupling. The plasma frequency is Drude's, unscreened. All electrons are taken to have one mean free path λ, which isn't calculated. Correlations that make electrons heavier are left out."], "values": {"plasma_frequency_eV": 4.65, "rms_fermi_velocity_1e5_m_per_s": 4.88, "resistivity_times_mean_free_path_1e-16_ohm_m2": 12.3, "lowest_plasma_frequency_eV": 4.32, "highest_plasma_frequency_eV": 4.82, "resistivity_times_mean_free_path_along_best_axis_1e-16_ohm_m2": 11.5, "resistivity_times_mean_free_path_along_worst_axis_1e-16_ohm_m2": 13.9}, "structure": {"cell": {"a": 4.111, "b": 4.277, "c": 4.343}, "sites": [["Zr", "1a", 0, 0, 0], ["Ag", "1g", 0, 0.5, 0.5], ["Zn", "1f", 0.5, 0.5, 0], ["In", "1d", 0.5, 0, 0.5]], "relaxed_in": "r²SCAN", "starting_structure": "a calculated one from the Alexandria database"}, "ground_state": {"method": "r²SCAN", "program": "dft", "energy_above_hull_meV_per_atom": 90, "magnetic_order": "none"}, "notes_on_the_results": {"notes": ["The plasma frequency is 4.82 eV along a, 4.81 along b and 4.32 along c, with a root mean square of 4.65. On their own k-mesh, these sums have 0.66 states per eV and atom at the Fermi level.", "The resistivity times λ is 11.5 × 10⁻¹⁶ Ω m² along a, 11.7 along b and 13.9 along c, with a harmonic mean of 12.3."]}, "run_times": {"this_property": ["r²SCAN single point with band energies, 3 runs (4 atoms, 588 k-points): from 9 s (bands at 175 k-points) to 14 s (bands at 432 k-points) on 4 vCPUs, summing to 36 s.", "BoltzTraP2, band interpolation and Boltzmann transport, 2 runs (4 atoms, 4 bands): 10 s (175 irreducible k-points) and 11 s (432 irreducible k-points) on 4 vCPUs (AMD EPYC).", "Together these used 3.8 vCPU-minutes."]}}